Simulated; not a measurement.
{"formula": "ZnInGaO4", "space_group": "R3m", "property": "point defect", "of": {"defect": "interstitial F"}, "method": {"name": "HSE06 supercell at one k-point, with the atoms relaxed from where r²SCAN left them after a search in PBEsol, and corrected for its size, with r²SCAN's changes of energy in a larger supercell of 175 atoms", "program": "VASP 6.6.1, with our DFT code for the band gap and the permittivities, and pydefect 0.10.1 for the correction", "known_error": "This sort of defect wasn't checked systematically, but donors' levels deeper than 0.1 eV were 0.3 eV from measured ones on average, and anion vacancies' 0.5 eV; it binds localised holes less deeply than our study in r²SCAN, by up to 2 eV in the widest gaps; those tests had no larger supercell and no relaxation in the hybrid. This method failed a later check on impurities of many sorts, though it would have passed without the cases in Ge. It missed 11 of 52 measured levels, and we allowed at most a fifth. With each missed one put at a band edge, it was off by 17% of the gap on average, and a guess of mid-gap by 24%. That leaves out 54 more, which it hadn't settled or hadn't been run for. Of the 33 in hosts other than Ge it missed 2, and was off by 9%, against that guess's 24%."}, "notes": ["Charges from +1 to −1 were calculated, in a supercell of 63 atoms whose images lie 9.9 Å apart. There, at one mean-value k-point, away from Γ, VASP relaxed 25 defect structures with PBEsol, and then, with r²SCAN, the best at each charge that the defect held. A relaxation stops, often at its first step in the second functional, once it is predicted to gain under 4 meV more in the first or 8 meV in the second, and that gain is counted. One that runs out of steps may have up to 50 meV left. The size correction (after Kumagai and Oba) uses a static permittivity of 9.4 to 13.0 by axis.", "Each charge's spin was chosen at a k-point that splits degenerate levels, and in PBEsol unless another came close there, so a higher one may be the true one. Only its likeliest places were calculated, so a lower one may have been missed. Only the nearest neighbours are listed, so longer bonds may be left out.", "The remaining notes are on the crystal's structure and ground state.", "The gap of an oxide of Zn, Cd, In or tetravalent Sn in r²SCAN is often half the real one."], "caution": "Some of these results are doubtful; see the notes after them.", "values": {"host_band_gap_eV": 3.03, "stable_charges": [1, -1], "further_charges_may_be_stable": true, "transition_levels": [{"charges": "+1/-1", "above_valence_band_eV": 0.86, "below_conduction_band_eV": 2.17}]}, "structure": {"cell": {"a": 3.311, "c": 25.764}, "sites": [["Zn", "3a", 0, 0, 0], ["In", "3a", 0, 0, 0.2157], ["Ga", "3a", 0, 0, 0.4316], ["O", "3a", 0, 0, 0.0977], ["O", "3a", 0, 0, 0.3553], ["O", "3a", 0, 0, 0.5074], ["O", "3a", 0, 0, 0.9235]], "relaxed_in": "r²SCAN", "starting_structure": "a calculated one from the Materials Project"}, "ground_state": {"method": "r²SCAN", "program": "our DFT code", "energy_above_hull_meV_per_atom": 22, "magnetic_order": "none"}, "notes_on_the_results": {"notes": ["VASP then relaxed the perfect cell and four of the defect's structures in HSE06, on the same lattice. The perfect cell's atoms moved by up to 0.02 Å, which gained 0.02 eV, and the defect's structures were given the same moves beforehand. The valence-band top is the perfect cell's highest level, moved by r²SCAN's step from its k-point to the true top. The gap of 3.03 eV is HSE06's by our DFT code on r²SCAN's structure, plus the 0.02 eV by which relaxing widened it at the cell's k-point.", "With r²SCAN, VASP also relaxed the states that are stable or nearly so in a larger supercell, of 175 atoms whose images lie 12.8 Å apart, and corrected them likewise. That changed their energies by −0.06 eV at 0 and −0.09 eV at −1. HSE06 wasn't run in that cell, and its energies at those charges are given the same changes.", "As the Fermi level rises through the gap, the defect's charge goes from +1 to −1. (+1/−1) lies 0.86 eV above the valence-band top and 2.17 eV below the conduction-band bottom. It takes more than one electron at once, but there the charge 0 lies 0.03 eV higher, so near that a negative U isn't shown.", "Counting from the valence-band top, the study from r²SCAN's energies, in HSE06's gap of 3.01 eV on r²SCAN's structure, has (0/−1) at 1.04 eV. That study's energy at a charge of 0 isn't plain r²SCAN's, whose self-interaction tends to spread a carrier. The trapped hole's energy is taken from its orbital, as calculated in the same structure without that carrier.", "At a charge of −1, it has 3 Ga at 1.98 Å and 6 O at 2.23 to 2.40 Å. At a charge of +1, with two unpaired electrons and 56% of the atoms' spin on one O, it has 2 In at 2.13 to 2.26 Å, 1 Zn at 2.15 Å and 1 O at 2.27 Å, and one O atom has moved 1.8 Å away from it.", "The defect's own relaxation in HSE06 gained 0.16 eV at +1, 0.08 eV at 0 and 0.04 eV at −1. With self-interaction taken out, the study in r²SCAN traps a hole 1.04 eV from the valence-band top, at a charge of 0. Methods can differ by half an eV or more on such a carrier, even on one structure.", "The following capture's numbers are only for information, and aren't settled, since one of its two states isn't counted as stable. At a charge of 0 the defect can capture an electron from the conduction-band bottom, which frees 2.21 eV. The atoms then move, by 3.1 amu^½ Å in mass-weighted distance, and give 1.40 eV to phonons, so the emission peaks at 0.81 eV. Of that relaxation, 0.27 eV is the correction for the cell's size, mostly for the ions' polarisation beyond it. The motion and its forces are only those within the cell. By the forces that set off that motion, the phonons' mean energy is 53 meV, and so the Huang–Rhys factor is 26. That makes the band 0.64 eV wide at half its height in the cold, and 0.73 eV at 300 K. The two states' parabolas cross 0.12 eV up, which is the classical barrier to capture without light. Any error in HSE06's gap passes into these energies. This capture is at the level (0/−1), 0.82 eV above the valence-band top and 2.21 eV below the conduction-band bottom. That isn't among the levels above, since the state at a charge of 0 misses being stable by 0.03 eV where it comes nearest. In that state, with one unpaired electron and 86% of the atoms' spin on two O, it has 3 Ga at 1.93 to 2.05 Å and 3 O at 2.21 to 2.25 Å.", "No starting structure put a second hole into the first one's distortion, so a state with two may lie lower than any here, which would deepen its level or add one.", "HSE06 often makes so wide a gap too narrow, by a few tenths of an eV or, in the widest, by over 2 eV, so levels may lie further from one edge or both than is given, and one just inside the true gap may be missed.", "The functionals r²SCAN, HSE06 and DD-RSH-CAM agree that this defect can turn negative (an acceptor level), but not on whether it can also turn positive (a donor level): in r²SCAN it is stable at a charge of 0 and −1; in HSE06 at +1 and −1; in DD-RSH-CAM at +1, 0 and −1. A level counts here however deep it is, and needn't dope the crystal. In r²SCAN a state at a disputed charge isn't counted, so that difference may not be real. Further charges may be stable in each. The one level that can be compared is (0/−1): r²SCAN and DD-RSH-CAM put it 35% and 52% of the way up their gaps, and differ by 17% of the gap. These results aren't independent: each hybrid starts from r²SCAN's structures and spins and tries no other charge, and r²SCAN takes HSE06's band edges.", "Across a series of dopants between the atoms in this crystal, r²SCAN, HSE06 and DD-RSH-CAM agree on the trend of the levels that all three give as values. Among 9 dopants, 10 pairs of those levels have the same charges and lie at least 5% of the gap apart in some functional, and all three put 10 of these pairs in the same order. That leaves out any level that one of them doesn't settle, on which they may agree less. On whether a dopant can turn positive, negative, both or neither anywhere in the gap, they agree for 8 of the 9 whose stable charges all three give."]}, "run_times": {"this_property": ["Our DFT code, r²SCAN single point (7 atoms, 121 k-points): 4 s on 4 vCPUs (AMD EPYC).", "Our DFT code, HSE06 single point with band energies (7 atoms, 121 k-points, bands at 3 k-points): 31 s on 16 vCPUs (AMD EPYC).", "Our DFT code, r²SCAN single point with band energies (7 atoms, 432 k-points, bands at 4 k-points): 5 s on 4 vCPUs (AMD EPYC).", "Our DFT code, r²SCAN DFPT Γ-point phonons, permittivity and Born charges with their ground state (7 atoms, 256 k-points, further k-points of its own for the field's response): 15 s on 16 vCPUs (AMD EPYC).", "pydefect, finite-size charge corrections, 37 runs: 2 to 4 s each on 4 vCPUs, summing to 1.9 min.", "Its runs, timed or not, include those on the perfect crystal, and the semilocal search for the defect's structures."]}}